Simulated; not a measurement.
{"property": "adsorption energy", "adsorbate": "HBr", "adsorbate_name": "hydrogen bromide", "adsorbate_formula": "HBr", "surface": "TiN(111), with a full layer of F in the places of the next N", "series": ["Adsorption of the hydrogen halides on TiN(111), with a full layer of F in the places of the next N, changing the halogen", "Adsorption of HBr on TiN(111), changing how the surface is ended"], "definition": "The energy of the slab with one adsorbate, less those of the relaxed clean slab and the free adsorbate, so that a negative one means binding. It has no zero-point, thermal or spin–orbit term.", "method": "Plane-wave PAW DFT, with a dipole correction and Gaussian smearing of 0.2 eV, extrapolated to none. r²SCAN+rVV10 relaxed the slabs at a cutoff of 570 eV with a shifted 2×2 mesh, and their energies are single points with a shifted 3×3 mesh. rev-vdW-DF2 and vdW-DF2 each relaxed the lowest structure and its references again, with no search of its own (so a looser form may be lower in it) and with the slab scaled to its own lattice, at 510 eV (570 for vdW-DF2). The free adsorbate is in a box, at Γ with 0.01 eV of smearing. The DFT code's cutoffs are the middle of a smooth edge, and its single points have its search for lower electronic states. The slab's runs have no spin.", "slab": "The slab was cut from the bulk crystal, with 7 atomic layers, of which 4 are Ti. The lowest 3 are held at the bulk's places. A held layer of O covers its back. Its cell has 48 Ti, 36 N, 12 F and 12 O, and one adsorbate on one side, which is 1.08 per nm².", "search": "The learned potential PET-MAD with D3 and another learned potential proposed poses from 208 starts and 24 further moves. DFT took a few steps in 10 trials, and went on to relax 4. The search was for the whole molecule, and didn't look for its reactions, whose products may lie much lower. Starts were put in contact, so a barrier may lie between the gas and a structure here.", "known_errors": "This sort of face wasn't checked against measurements. On others r²SCAN+rVV10 mostly bound small adsorbates too strongly, with mean errors of 23% for atoms, radicals and CO on bare metals, 31% for other molecules there and 41% on bare conducting compounds. Against the RPA on its own structures, on Cu, Ru, Mo and TiN, r²SCAN+rVV10 bound molecules more strongly by 0.42 eV on average (44%, in 38 cases), and atoms and radicals by 0.45 eV (12%, in 17). rev-vdW-DF2 did so by 21% and 13%. In 70 random cases, two searches that were at least as thorough as this one differed by over 0.05 eV in five (by up to 1.2 eV, or about 50%), and in a sixth only one of them found a minimum with the molecule whole. So a lower structure is missed in a few per cent or more. In 25 cases, 1.3 to 2 times the area moved the energy by 0.02 eV on average (1%), and 0.19 at most. On ten metallic faces two more held layers moved CO's and O's energies by 0.06 eV on average (2%), and by 0.13 at most.", "notes": ["The full, ordered layer is an idealised ending."], "adsorption_energy_eV": {"r²SCAN+rVV10": -0.16, "rev-vdW-DF2": -0.13, "vdW-DF2": -0.16}, "agreement": "The 3 functionals agree on the sign. They span 0.03 eV, or 19% of r²SCAN+rVV10's value.", "in_r²SCAN+rVV10": {"geometry": {"about": "A bond here is a distance within 0.4 Å of the sum of two covalent radii, or 0.3 Å with H.", "binding": "No atom of it is within bonding distance of the surface, and it has no ordinary hydrogen bond.", "pair_that_comes_nearest_to_a_bond_ang": {"adsorbate H to surface F": 2.22}, "height_of_its_lowest_Br_over_the_outermost_F_ang": 3.06, "its_most_changed_bonds_free_and_adsorbed_ang": {"Br–H": [[1.418, 1.421]]}, "largest_move_in_the_slab_but_for_H_ang": {"F": 0.1}, "shortest_distance_to_its_periodic_images_ang": 9.4}, "parts_of_the_energy_eV": {"straining_the_slab": 0.0, "straining_the_adsorbate": 0.0, "joining_the_two_in_those_shapes": -0.16}, "rVV10's_term_within_the_whole_eV": -0.11, "bader_charges_e": {"net_on_the_adsorbate's_atoms": 0.01}, "dipole_of_the_free_adsorbate_debye": 0.83, "work_function_clean_and_covered_eV": [4.33, 4.6], "vibrations": {"about": "Harmonic and unscaled. The slab is fixed. Modes against the surface are rough, and those under 100 cm⁻¹ aren't listed.", "free_per_cm": [2640], "adsorbed_per_cm": [2608, 182, 154], "change_of_zero_point_energy_on_adsorption_eV": 0.02}, "other_relaxed_structures": [{"binding": "No atom of it is within bonding distance of the surface. It donates 1 hydrogen bond.", "energy_from_the_same_zero_eV": -0.16}], "structure": {"about": "In Å, from the slab's nearest atom, with z along the outward normal.", "cell_ang": [[10.347, 0.0, 0.0], [-5.174, 8.961, 0.0], [0.0, 0.0, 26.0]], "adsorbate": ["Br -0.82 1.72 3.03", "H -0.45 0.78 2.03"], "nearest_atoms_of_the_slab": ["F 0.00 0.00 0.00", "F -2.55 1.46 -0.03", "F 0.03 2.98 -0.11", "Ti -1.72 -0.04 -1.29", "Ti 0.94 1.44 -1.28", "F -2.55 -1.48 0.03", "F 2.62 1.50 0.03", "Ti -1.77 3.00 -1.27", "Ti 0.91 -1.46 -1.28", "F 2.62 -1.52 -0.03"]}}, "as_the_other_functionals_relaxed_it": {"rev-vdW-DF2": {"lattice_longer_by_percent": 0.1, "distance_from_its_H_to_F_ang": 2.26}, "vdW-DF2": {"lattice_longer_by_percent": 2.5, "distance_from_its_H_to_F_ang": 2.32}}, "orbital_levels_from_the_vacuum_eV": {"about": "An empty level within 1.2 eV of the vacuum is left out.", "r²SCAN+rVV10": {"free_adsorbate": {"highest_filled": -7.74}}}, "runs_below": "They are those on the slab with its adsorbate, and any that ran out of memory. The references' had like inputs, and are left out with their warnings. The first steps were stopped after six on purpose, which the DFT code can call a failure.", "run_times": ["relaxations with a learned potential, and not DFT (110 atoms): 25 s on one shared H100.", "search for poses with the learned potential PET-MAD-S 1.6.0 and D3 (110 atoms): 354 s on 16 vCPUs (Intel Xeon).", "r²SCAN+rVV10 first steps from several poses in the DFT code, 3 runs (110 atoms): 434 to 1,491 s each on 8 vCPUs (AMD EPYC, Intel Xeon).", "r²SCAN+rVV10 relaxation, 4 runs (110 atoms): 69 to 181 s each on 8 vCPUs (AMD EPYC, Intel Xeon).", "r²SCAN+rVV10 forces at displaced structures, for vibrations, in the DFT code, 2 runs (110 atoms): 622 to 932 s each on 8 vCPUs (AMD EPYC, Intel Xeon).", "r²SCAN+rVV10 single point, 5 runs (110 atoms): 430 to 969 s each on 8 vCPUs (AMD EPYC, Intel Xeon).", "rev-vdW-DF2 relaxation (110 atoms): 388 s on 8 vCPUs (Intel Xeon).", "rev-vdW-DF2 single point (110 atoms): 131 s on 8 vCPUs (Intel Xeon).", "vdW-DF2 relaxation (110 atoms): 317 s on 8 vCPUs (Intel Xeon).", "vdW-DF2 single point (110 atoms): 101 s on 8 vCPUs (AMD EPYC)."]}